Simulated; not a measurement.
{"formula": "SrLaIn4", "space_group": "Imm2", "property": "electric field gradients and quadrupole couplings", "method": {"name": "r²SCAN", "program": "dft", "known_error": "In our tests on 74 crystals, 83 quadrupole couplings of various elements lay typically 10% from the measured ones, and within 25% four times in five, though small ones can be far off."}, "notes": ["The gradients are for atoms at rest. Vzz is the tensor's principal value of largest size. A coupling is the size of eQVzz/h, for the isotope's tabulated quadrupole moment Q (Stone, IAEA, INDC(NDS)-0833, 2021). A site's number counts its element's sites in the structure's order.", "Spin–orbit coupling is left out, which can move the gradients at and beside In. In our tests it moved some heavy elements' by next to nothing, and Bi's in Bi₂Se₃ by over half."], "caution": "Some of these results are doubtful; see the notes after them.", "structure": {"cell": {"a": 4.861, "b": 7.844, "c": 9.163}, "sites": [["Sr", "2a", 0, 0, 0], ["La", "2b", 0, 0.5, 0.1105], ["In", "4d", 0, 0.1954, 0.3977], ["In", "4d", 0, 0.3062, 0.719]], "relaxed_in": "r²SCAN", "starting_structure": "a calculated one from the Alexandria database"}, "values": {"sites": {"Sr": {"Vzz_1e21_V_per_m2": 0.94, "asymmetry": 0.92, "isotope": "87Sr", "quadrupole_coupling_size_MHz": 6.94, "highest_NQR_line_MHz": 1.07}, "La": {"Vzz_1e21_V_per_m2": -1.89, "asymmetry": 0.41, "isotope": "139La", "quadrupole_coupling_size_MHz": 9.41, "highest_NQR_line_MHz": 1.98}, "In1": {"Vzz_1e21_V_per_m2": 8.92, "asymmetry": 0.14, "Vzz_axis": "at 65° to its shortest bond (to In)", "isotope": "115In", "quadrupole_coupling_size_MHz": 166, "highest_NQR_line_MHz": 27.7}, "In2": {"Vzz_1e21_V_per_m2": 3.73, "asymmetry": 0.08, "Vzz_axis": "towards a neighbouring In", "isotope": "115In", "quadrupole_coupling_size_MHz": 69.7, "highest_NQR_line_MHz": 11.6}}}, "ground_state": {"method": "r²SCAN", "program": "dft", "energy_above_hull_meV_per_atom": 39, "magnetic_order": "none"}, "notes_on_the_results": {"notes": ["By Löwdin's projections, In1's p orbital along the axis of Vzz holds 0.65 electrons, and the two across it 0.75 each on average; In2's p orbital along the axis of Vzz holds 0.69 electrons, and the two across it 0.75 each on average. These counts move charge from anions to cations, so they compare only between sites with like neighbours, and to about 0.03 electron. In our tests an imbalance of under 0.2 electron followed the gradient poorly.", "At Sr and La, a coarser mesh of k-points may change the gradient by up to a quarter, or by 0.04 × 10²¹ V/m² where it is small.", "Where the asymmetry is near 1, Vzz's sign and axis say little."]}, "run_times": {"this_property": ["r²SCAN single point with electric field gradients, 2 runs (6 atoms): 16 s (1,215 k-points) and 30 s (2,304 k-points) on 16 vCPUs (AMD EPYC).", "r²SCAN single point (6 atoms, 576 k-points): 41 s on 4 vCPUs (AMD EPYC).", "Together these used 15 vCPU-minutes."]}}